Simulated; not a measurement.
{"formula": "CsK2VSe4", "space_group": "I-42m", "property": "Bader charges", "method": {"name": "r²SCAN+rVV10, with Bader's analysis of the density", "program": "our DFT code", "known_error": "In our tests on over 100 crystals, our DFT code's and VASP's mean charges of an element differed by 0.01 e in the median, and by about 0.3 e at most, in perchlorates, where our DFT code's match a calculation with all the electrons."}, "notes": ["A Bader charge is not an oxidation state: in a salt it's usually smaller, and in an alloy it also counts how the atoms share the space.", "Our own script averages the atoms' charges, and gives any maximum of the density on a bond between two like atoms of a non-metal or metalloid to those atoms.", "The remaining notes are on the crystal's structure and ground state.", "The gap in r²SCAN+rVV10 is typically 20 to 30% too narrow, by our tests."], "values": {"mean_charges_e": {"Cs": 0.8, "K": 0.82, "V": 1.48, "Se": -0.98}, "mean_basin_volumes_Å3": {"Cs": 41.9, "K": 23.5, "V": 11.0, "Se": 45.7}}, "structure": {"cell": {"a": 8.067, "c": 8.875}, "sites": [["Cs", "2a", 0, 0, 0], ["K", "4d", 0, 0.5, 0.25], ["V", "2b", 0, 0, 0.5], ["Se", "8i", 0.1662, 0.1662, 0.3575]], "relaxed_in": "r²SCAN+rVV10", "starting_structure": "a calculated one from the Alexandria database"}, "ground_state": {"method": "r²SCAN+rVV10", "program": "our DFT code", "energy_above_hull_meV_per_atom": 96, "magnetic_order": "none"}, "notes_on_the_results": {"notes": ["The basins leave out 2% of the cell, where the density is under 0.001 electrons per bohr³."]}, "run_times": {"this_property": ["Our DFT code, r²SCAN+rVV10 single point with Bader charges (8 atoms, 5×5×5 k-mesh): 40 s on 4 vCPUs (Intel Xeon)."]}}